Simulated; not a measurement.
{"formula": "Sr3Zn4Sn4", "space_group": "Immm", "property": "plasma frequency and Fermi velocity", "method": {"name": "r²SCAN", "program": "The DFT code and BoltzTraP2 26.3.1", "known_error": "In our tests on 28 metals, its plasma frequencies missed the measured ones by 13% in the median and were mostly too high, most of all in the magnets Fe and FeSn, at 1.7 and 2.6 times the measured."}, "caution": "Some of these results are doubtful; see the notes after them.", "values": {"plasma_frequency_eV": null, "rms_fermi_velocity_1e5_m_per_s": null, "resistivity_times_mean_free_path_1e-16_ohm_m2": null}, "structure": {"cell": {"a": 4.577, "b": 4.695, "c": 27.229}, "sites": [["Sr", "2a", 0, 0, 0], ["Sr", "4j", 0.5, 0, 0.1445], ["Zn", "4i", 0, 0, 0.4546], ["Zn", "4j", 0.5, 0, 0.3094], ["Sn", "4i", 0, 0, 0.2493], ["Sn", "4j", 0.5, 0, 0.4055]], "relaxed_in": "r²SCAN", "starting_structure": "a calculated one from the Alexandria database"}, "ground_state": {"method": "r²SCAN", "program": "dft", "energy_above_hull_meV_per_atom": 46, "magnetic_order": "none"}, "notes_on_the_results": {"notes": ["The sums over the Fermi surface are at 300 K, without spin–orbit coupling. The plasma frequency is Drude's, unscreened. All electrons are taken to have one mean free path λ, which isn't calculated. Correlations that make electrons heavier are left out. The figures below failed a check, so they are only a guide, and aren't given as values.", "The plasma frequency is 3.94 eV along b, 3.69 along a and 1.93 along c, with a root mean square of 3.31. The root-mean-square velocity is 5.52 × 10⁵ m/s. On their own k-mesh, these sums have 0.37 states per eV and atom at the Fermi level.", "The resistivity times λ is 21.9 × 10⁻¹⁶ Ω m² along b, 24.6 along a and 61.8 along c, with a harmonic mean of 29.2.", "These figures aren't quite converged: between the two densest k-meshes that were used, the lowest, the middle and the highest plasma frequency differ by 0.03, 0.20 and 0.17 eV, and their root mean square by 4%.", "These figures fail our check of the slopes at some points, where the interpolated ones are about 16% too shallow.", "The remaining notes are on the crystal's structure and ground state.", "Another structure of this formula, one from Alexandria in space group Immm too but with its atoms arranged differently, lies 25 meV per atom below the crystal."]}, "run_times": {"this_property": ["r²SCAN single point with band energies, 20 runs (11 atoms, 144 k-points): from 10 s (bands at 142 k-points) to 1.9 min (bands at 2,354 k-points) on 16 vCPUs (AMD EPYC), summing to 20 min.", "BoltzTraP2, band interpolation and Boltzmann transport, 5 runs (11 atoms): from 4 s (7 bands, 57 irreducible k-points) to 30 s (8 bands, 2,273 irreducible k-points) on 4 vCPUs (Intel Xeon), summing to 63 s.", "BoltzTraP2, band interpolation and Boltzmann transport, 2 runs (11 atoms, 8 bands): 2.9 min (6,787 irreducible k-points) and 12 min (14,126 irreducible k-points) on 32 vCPUs.", "Together these used 13 vCPU-hours."]}}